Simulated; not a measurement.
{"formula": "Cs2Rb2RuO4", "space_group": "C2/m", "property": "Bader charges", "method": {"name": "r²SCAN, with Bader's analysis of the density", "program": "our DFT code", "known_error": "In our tests on over 100 crystals, our DFT code's and VASP's mean charges of an element differed by 0.01 e in the median, and by about 0.3 e at most, in perchlorates, where our DFT code's match a calculation with all the electrons."}, "notes": ["A Bader charge is not an oxidation state: in a salt it's usually smaller, and in an alloy it also counts how the atoms share the space.", "Our own script averages the atoms' charges, and gives any maximum of the density on a bond between two like atoms of a non-metal or metalloid to those atoms.", "The remaining notes are on the crystal's structure and ground state.", "r²SCAN can choose the wrong magnetic order, or give one to a crystal that really has none."], "caution": "The crystal's structure or ground state is in some doubt; see the notes after the results.", "structure": {"cell": {"a": 10.292, "b": 6.605, "c": 6.384, "beta": 109.37}, "sites": [["Cs", "4i", 0.3848, 0, 0.1671], ["Rb", "4i", 0.1919, 0, 0.5867], ["Ru", "2a", 0, 0, 0], ["O", "8j", 0.1077, 0.2026, 0.1895]], "relaxed_in": "r²SCAN", "starting_structure": "a calculated one, made by putting other elements into a structure from the Materials Project or the Crystallography Open Database and relaxing it with the learned potential PET-OMat"}, "values": {"mean_charges_e": {"Cs": 0.81, "Rb": 0.82, "Ru": 1.41, "O": -1.17}, "mean_basin_volumes_Å3": {"Cs": 34.1, "Rb": 26.1, "Ru": 18.7, "O": 16.4}}, "ground_state": {"method": "r²SCAN", "program": "our DFT code", "energy_above_hull_meV_per_atom": 0, "magnetic_order": "antiferromagnetic", "kind_of_order_is_decided_in_this_method": false}, "notes_on_the_results": {"notes": ["The remaining notes are on the crystal's structure and ground state.", "The magnetic order is undecided, since the lowest states are too close to rank with confidence.", "The gap depends on the order: in r²SCAN and on the same k-points, another state, with a net moment of 2.0 μB per formula unit, has a gap that is 0.11 eV narrower.", "Without a U, the gap in r²SCAN of a compound with moments on an open d shell can be several times too narrow.", "The ground state leaves out spin–orbit coupling, which is strong on Ru, and can change or remove the moments, and with them the order and any gap."]}, "run_times": {"this_property": ["Our DFT code, r²SCAN single point with Bader charges (18 atoms, 90 k-points, spin-polarised): 67 s on 16 vCPUs (Intel Xeon)."]}}